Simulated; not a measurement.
{"formula": "PuNiIr", "space_group": "Imma", "property": "plasma frequency and Fermi velocity", "method": {"name": "r²SCAN", "program": "The DFT code and BoltzTraP2 26.3.1", "known_error": "In our tests on 28 metals, its plasma frequencies missed the measured ones by 13% in the median and were mostly too high, most of all in the magnets Fe and FeSn, at 1.7 and 2.6 times the measured."}, "notes": ["BoltzTraP2 interpolated the bands from 2207 irreducible k-points. The sums over the Fermi surface are at 300 K, without spin–orbit coupling. The plasma frequency is Drude's, unscreened. All electrons are taken to have one mean free path λ, which isn't calculated. Correlations that make electrons heavier are left out.", "In reality an actinide's 5f bands are much changed by spin–orbit coupling and by correlation, which are left out, so these figures are only a rough guide wherever those bands reach the Fermi level.", "These are the figures of the magnetic order that is given, and can change much with that order.", "The remaining notes are on the crystal's structure and ground state.", "A partly filled 5f shell has several states in r²SCAN, and a calculation can end in one that is up to 0.1 eV per atom above the lowest, with another gap and another ranking of the magnetic orders. In our tests, r²SCAN's volumes for metals with moments on plutonium ran from 6% too small to 10% too large.", "The ground state's moments on plutonium are the spins alone, without the orbital moments that spin–orbit coupling brings. The real moments on plutonium, and their order, may be quite different, and in many such metals they vanish.", "DFT can miss strong correlation in the 5f bands of plutonium, so the real states at the Fermi level may be quite different.", "r²SCAN can give a metal moments that are too large, or that the real one lacks, and can choose the wrong order."], "values": {"plasma_frequency_eV": 2.99, "rms_fermi_velocity_1e5_m_per_s": 2.22, "resistivity_times_mean_free_path_1e-16_ohm_m2": 14.2, "lowest_plasma_frequency_eV": 2.78, "highest_plasma_frequency_eV": 3.2, "resistivity_times_mean_free_path_along_best_axis_1e-16_ohm_m2": 13.4, "resistivity_times_mean_free_path_along_worst_axis_1e-16_ohm_m2": 16.4, "spin_polarisation_of_current_percent": -27}, "structure": {"cell": {"a": 5.099, "b": 5.365, "c": 7.268}, "sites": [["Pu", "4e", 0, 0.25, 0.623], ["Ni", "4c", 0.25, 0.25, 0.25], ["Ir", "4a", 0, 0, 0]], "relaxed_in": "r²SCAN", "starting_structure": "a calculated one from the Alexandria database"}, "ground_state": {"method": "r²SCAN", "program": "dft", "energy_above_hull_meV_per_atom": 0, "magnetic_order": "ferrimagnetic"}, "notes_on_the_results": {"notes": ["The plasma frequency is 3.20 eV along b, 2.97 along a and 2.78 along c, with a root mean square of 2.99.", "The resistivity times λ is 13.4 × 10⁻¹⁶ Ω m² along a, 13.4 along b and 16.4 along c, with a harmonic mean of 14.2.", "The mean plasma frequency is 1.81 eV for the majority spin and 2.38 eV for the minority spin, which add in squares. In these sums the two spins have 0.82 and 0.33 states per eV and atom, with root-mean-square velocities of 1.59 and 3.30 × 10⁵ m/s. With one relaxation time, the current's spin polarisation is 27%, in favour of the minority spin."]}, "run_times": {"this_property": ["r²SCAN single point with band energies, 11 runs (6 atoms, 10×10×10 k-mesh, spin-polarised): from 30 s (bands at 125 k-points) to 72 s (bands at 320 k-points) on 16 vCPUs, summing to 8.2 min.", "BoltzTraP2, band interpolation and Boltzmann transport, 4 runs (6 atoms): from 6 s (15 bands, 125 irreducible k-points) to 31 s (17 bands, 2,207 irreducible k-points) on 4 vCPUs (AMD EPYC), summing to 56 s.", "Together these used 2.2 vCPU-hours."]}}